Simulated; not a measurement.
{"formula": "(C3H5ON2)(NO3)", "space_group": "Cc", "property": "electric field gradients and quadrupole couplings", "method": {"name": "r²SCAN+rVV10", "program": "dft", "known_error": "In our tests on 74 crystals, 83 quadrupole couplings of various elements lay typically 10% from the measured ones, and within 25% four times in five, though small ones can be far off."}, "notes": ["The gradients are for atoms at rest. Vzz is the tensor's principal value of largest size. A coupling is the size of eQVzz/h, for the isotope's tabulated quadrupole moment Q (Stone, IAEA, INDC(NDS)-0833, 2021). A site's number counts its element's sites in the structure's order.", "Our tests had no ²H, and no ¹⁴N in a molecule. Where water or a CH₃, NH₃ or NH₄ group turns, a measured coupling is an average, and can be far smaller.", "The remaining notes are on the crystal's structure and ground state.", "In a crystal of molecules, the gap in r²SCAN+rVV10 was typically 35 to 45% narrower than by G₀W₀ in our tests."], "caution": "Some of these results are doubtful; see the notes after them.", "values": {"sites": {"C1": {"Vzz_1e21_V_per_m2": -2.58, "asymmetry": 0.25}, "C2": {"Vzz_1e21_V_per_m2": -2.65, "asymmetry": 0.72}, "C3": {"Vzz_1e21_V_per_m2": -1.92, "asymmetry": 0.61}, "H1": {"Vzz_1e21_V_per_m2": 2.49, "asymmetry": 0.16, "isotope": "2H", "quadrupole_coupling_size_MHz": 0.172, "highest_NQR_line_MHz": 0.136}, "H2": {"Vzz_1e21_V_per_m2": 1.97, "asymmetry": 0.37, "isotope": "2H", "quadrupole_coupling_size_MHz": 0.136, "highest_NQR_line_MHz": 0.115}, "H3": {"Vzz_1e21_V_per_m2": 2.79, "asymmetry": 0.09, "isotope": "2H", "quadrupole_coupling_size_MHz": 0.193, "highest_NQR_line_MHz": 0.149}, "H4": {"Vzz_1e21_V_per_m2": 2.93, "asymmetry": 0.08, "isotope": "2H", "quadrupole_coupling_size_MHz": 0.202, "highest_NQR_line_MHz": 0.156}, "H5": {"Vzz_1e21_V_per_m2": 2.98, "asymmetry": 0.08, "isotope": "2H", "quadrupole_coupling_size_MHz": 0.206, "highest_NQR_line_MHz": 0.159}, "O1": {"Vzz_1e21_V_per_m2": 21.8, "asymmetry": 0.57, "isotope": "17O", "quadrupole_coupling_size_MHz": 13.5, "highest_NQR_line_MHz": 3.83}, "O2": {"Vzz_1e21_V_per_m2": -21.0, "asymmetry": 0.96, "isotope": "17O", "quadrupole_coupling_size_MHz": 13.0, "highest_NQR_line_MHz": 3.46}, "O3": {"Vzz_1e21_V_per_m2": 26.0, "asymmetry": 0.64, "isotope": "17O", "quadrupole_coupling_size_MHz": 16.1, "highest_NQR_line_MHz": 4.51}, "O4": {"Vzz_1e21_V_per_m2": 21.7, "asymmetry": 0.7, "isotope": "17O", "quadrupole_coupling_size_MHz": 13.4, "highest_NQR_line_MHz": 3.74}, "N1": {"Vzz_1e21_V_per_m2": 3.26, "asymmetry": 0.97, "isotope": "14N", "quadrupole_coupling_size_MHz": 1.61, "highest_NQR_line_MHz": 1.6}, "N2": {"Vzz_1e21_V_per_m2": 7.61, "asymmetry": 0.85, "Vzz_axis": "towards a neighbouring O", "isotope": "14N", "quadrupole_coupling_size_MHz": 3.76, "highest_NQR_line_MHz": 3.62}, "N3": {"Vzz_1e21_V_per_m2": 0.57, "asymmetry": 0.32, "Vzz_axis": "at 82° to its shortest bond (to O)", "isotope": "14N", "quadrupole_coupling_size_MHz": 0.283, "highest_NQR_line_MHz": 0.236}}}, "structure": {"cell": {"a": 3.463, "b": 17.273, "c": 8.976, "beta": 89.92}, "sites": [["C", "4a", 0, 0.0817, 0], ["C", "4a", 0.0193, 0.0949, 0.8505], ["C", "4a", 0.2573, 0.1978, 0.9684], ["H", "4a", 0.1788, 0.1529, 0.1836], ["H", "4a", 0.3676, 0.1629, 0.6374], ["H", "4a", 0.3902, 0.2533, 0.9874], ["H", "4a", 0.389, 0.4675, 0.5597], ["H", "4a", 0.4368, 0.4392, 0.2559], ["O", "4a", 0.0505, 0.4046, 0.0485], ["O", "4a", 0.0816, 0.4437, 0.8192], ["O", "4a", 0.2503, 0.2044, 0.7052], ["O", "4a", 0.271, 0.1618, 0.3735], ["N", "4a", 0.1445, 0.1459, 0.0697], ["N", "4a", 0.1809, 0.1671, 0.8356], ["N", "4a", 0.4683, 0.1037, 0.4114]], "relaxed_in": "r²SCAN+rVV10", "starting_structure": "a measured one from the Crystallography Open Database"}, "ground_state": {"method": "r²SCAN+rVV10", "program": "dft", "energy_above_hull_meV_per_atom": 532, "magnetic_order": "none"}, "notes_on_the_results": {"notes": ["By Löwdin's projections, N1's p orbital along the axis of Vzz holds 1.18 electrons, and the two across it 1.39 each on average; N2's p orbital along the axis of Vzz holds 0.99 electrons, and the two across it 1.32 each on average; N3's p orbital along the axis of Vzz holds 0.98 electrons, and the two across it 1.07 each on average. These counts move charge from anions to cations, so they compare only between sites with like neighbours, and to about 0.03 electron. In our tests such counts followed large changes of a gradient, but not always those of about 10%.", "Where the asymmetry is near 1, Vzz's sign and axis say little.", "The remaining notes are on the crystal's structure and ground state.", "Its volume ends 6% smaller than in the measured structure from which it began. The calculation leaves out thermal and zero-point expansion."]}, "run_times": {"this_property": ["r²SCAN+rVV10 single point with electric field gradients (30 atoms, 180 k-points): 15 s on 16 vCPUs (AMD EPYC).", "r²SCAN+rVV10 single point (30 atoms, 180 k-points): 24 s on 16 vCPUs (AMD EPYC).", "Together these used 10 vCPU-minutes."]}}